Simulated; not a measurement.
{"formula": "Eu2Te4O11", "space_group": "C2/c", "property": "band gap", "method": {"name": "HSE06, without phonons or spin–orbit coupling", "program": "dft", "known_error": "We have no test on trivalent europium, whose empty 4f level may set the gap, and in our tests on three chalcogenides of divalent europium, whose gaps start from 4f levels, HSE06 was 1 to 1.5 eV narrower than the measured gap."}, "notes": ["The least direct gap is taken within one spin.", "Spin–orbit coupling, which is left out, splits a partly filled f shell, and may change this gap markedly.", "Coordinates of k are in the reciprocal axes of the conventional cell.", "The remaining notes are on the crystal's structure and ground state.", "r²SCAN puts Eu's filled 4f levels too high, which narrows the gap of a compound of divalent Eu or closes it, and its volume can be 5% too small. It also binds trivalent Eu too weakly, by about 0.6 eV for each Eu atom beyond its usual error, in our test against measurement.", "r²SCAN can choose the wrong magnetic order, or give one to a crystal that really has none."], "caution": "The crystal's structure or ground state is in some doubt; see the notes after the results.", "values": {"band_gap_eV": 2.61, "gap_type": "indirect, but nearly direct", "valence_top_at": "Γ", "conduction_bottom_at": "zone-boundary point k = (0.5, 0.5, 0)", "least_direct_gap_eV": 2.62, "least_direct_gap_at": "Γ", "band_gap_with_spin_orbit_eV": null}, "structure": {"cell": {"a": 12.555, "b": 5.208, "c": 16.286, "beta": 105.61}, "sites": [["Eu", "8f", 0.1189, 0.2462, 0.0373], ["Te", "8f", 0.1193, 0.2222, 0.6998], ["Te", "8f", 0.1312, 0.2214, 0.3745], ["O", "4e", 0, 0.6486, 0.25], ["O", "8f", 0.023, 0.0866, 0.5988], ["O", "8f", 0.0715, 0.3873, 0.4537], ["O", "8f", 0.1473, 0.4495, 0.1694], ["O", "8f", 0.2087, 0.0386, 0.9463], ["O", "8f", 0.2461, 0.0657, 0.6263]], "relaxed_in": "r²SCAN", "starting_structure": "a measured one from the Crystallography Open Database"}, "ground_state": {"method": "r²SCAN", "program": "dft", "energy_above_hull_meV_per_atom": 0, "band_gap_eV": 0.36, "band_gap_with_spin_orbit_eV": 0.38, "magnetic_order": "ferromagnetic", "kind_of_order_is_decided_in_this_method": false}, "notes_on_the_results": {"notes": ["Both edges belong to the majority spin.", "HSE06 with spin–orbit coupling isn't set up here for magnets. The change that the coupling makes in r²SCAN would leave a gap of 2.63 eV, but what it does to this partly filled shell there needn't hold in HSE06.", "The remaining notes are on the crystal's structure and ground state.", "Its Eu has a moment of about 6 μB, which marks it as trivalent, or nearly so. The real trivalent ion has no moment in its ground state, since its orbital moment, which is left out here, cancels its spin. r²SCAN also puts its one empty majority-spin 4f level at or just above the Fermi level, which closes any real gap or makes it far too narrow.", "The magnetic order is undecided, since the lowest states are too close to rank with confidence.", "The gap depends on the order: in r²SCAN and on the same k-points, another state, with opposed spins and no net moment, has a gap that is 0.06 eV wider.", "The ground state's band edges weren't searched for again with spin–orbit coupling, so its gap with that may be too wide."]}, "run_times": {"this_property": ["HSE06 single point with band energies (34 atoms, 15 k-points, bands at 6 k-points, spin-polarised): 95 s on 32 vCPUs (AMD EPYC)."]}}